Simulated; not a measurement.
{"series": "Capture at the levels of v_Zn in zinc-blende ZnSe", "what_changes": "the charge", "about": "These values are gathered from the members' own records, and the series may have further members that aren't given here. A pair of members is compared in the methods that have both. The methods disagree on it if two put it in opposite orders, each by more than any stated margin, and it's otherwise too close to tell if one is within that margin. Signs are counted likewise. A percentage is null where the mean size is within the margin. Agreement between methods doesn't show that they're right.", "quantities": [{"quantity": "the level above the valence band, in eV", "methods_and_checks": ["DFT, in supercells of 120 to 224 sites, with the screened hybrid HSE06, r²SCAN with 1/ε∞ of exact exchange (DD-r²SCAN), the middle-range hybrid HISS and plain r²SCAN. Each has its own band edges and its own curves, along the line between the two charges' minima. A small v is a vacancy. HSE06's levels passed their lab check, missing 55 measured ones, mostly in Si, Ge and GaN, by 0.13 eV on average (10% of the gap), while HISS's and r²SCAN's failed it. HSE06's differences within a host missed by 0.14 eV, nearly their own mean size, its only three in oxides were about 0.4 eV too shallow, and no gate oxide or silicon nitride was checked."], "members": [{"member": "(+1/0)", "note": "Its own record has further notes. It's outside the gap in r²SCAN. The search for starts, in HSE06 or r²SCAN, met a state well under its own lowest v_Zn(+1), at this charge or another, in which the host had rearranged further or another defect had formed. That state wasn't taken as a start.", "HSE06": 0.07, "DD-r²SCAN": 0.22, "HISS": 0.24, "r²SCAN": -0.03}, {"member": "(0/-1)", "note": "Its own record has further notes. It's outside the gap in r²SCAN.", "HSE06": 0.63, "DD-r²SCAN": 0.6, "r²SCAN": -0.07}, {"member": "(-1/-2)", "HSE06": 0.66, "DD-r²SCAN": 0.81, "HISS": 0.86, "r²SCAN": 0.46}], "agreement": {"margin": 0.03, "DD-r²SCAN against HSE06": {"on_each_member's_sign": {"agree": 3, "disagree": 0}, "on_each_pair's_order": {"disagree": 0}, "mean_difference": 0.09, "mean_absolute_difference_as_percent_of_the_mean_size": 24.3, "mean_absolute_difference_in_changes_between_members_as_percent_of_their_mean_size": 30.5}, "r²SCAN against HSE06": {"mean_difference": -0.333, "mean_absolute_difference_as_percent_of_the_mean_size": 73.5, "mean_absolute_difference_in_changes_between_members_as_percent_of_their_mean_size": 101.7}, "HISS against HSE06": {"on_each_member's_sign": {"disagree": 0}, "on_each_pair's_order": {"disagree": 0}, "mean_difference": 0.185, "mean_absolute_difference_as_percent_of_the_mean_size": 50.7, "mean_absolute_difference_in_changes_between_members_as_percent_of_their_mean_size": 5.1}}}, {"quantity": "the mean of the two charges' relaxation energies, in eV", "methods_and_checks": ["DFT, in supercells of 120 to 224 sites, with the screened hybrid HSE06, r²SCAN with 1/ε∞ of exact exchange (DD-r²SCAN), the middle-range hybrid HISS and plain r²SCAN. Each has its own band edges and its own curves, along the line between the two charges' minima. A small v is a vacancy. These missed their lab check: 20 in HSE06, mostly in GaN, were too large by 0.17 eV on average (53% of their mean), as an offset and not a factor, though changes within a host were good to 28%."], "members": [{"member": "(+1/0)", "note": "Its own record has further notes. HSE06's, DD-r²SCAN's and HISS's rest on an extended curve.", "HSE06": 0.26, "DD-r²SCAN": 0.31, "HISS": 0.42}, {"member": "(0/-1)", "note": "Its own record has further notes. HSE06's, DD-r²SCAN's and r²SCAN's rest on an extended curve."}, {"member": "(-1/-2)", "note": "HSE06's and DD-r²SCAN's rest on an extended curve.", "HSE06": 0.26, "DD-r²SCAN": 0.29, "r²SCAN": 0.11}]}, {"quantity": "the classical barrier to capturing an electron, in eV, where the level is in the gap and the curves give one under 2.5", "methods_and_checks": ["DFT, in supercells of 120 to 224 sites, with the screened hybrid HSE06, r²SCAN with 1/ε∞ of exact exchange (DD-r²SCAN), the middle-range hybrid HISS and plain r²SCAN. Each has its own band edges and its own curves, along the line between the two charges' minima. A small v is a vacancy. These missed their lab check: half of 16 in HSE06 were 0.12 to 2.3 eV where the measured activation energy is under 0.09, so a high one doesn't show that the real capture is slow."], "members": [{"member": "(+1/0)", "note": "Its own record has further notes. HSE06's is over 2.5."}, {"member": "(0/-1)", "note": "Its own record has further notes. DD-r²SCAN's rests on an extended curve.", "HSE06": 0.0, "DD-r²SCAN": 0.01}, {"member": "(-1/-2)", "note": "r²SCAN's rests on an extended curve."}]}, {"quantity": "the classical barrier to capturing a hole, in eV, where the level is in the gap and the curves give one under 2.5", "methods_and_checks": ["DFT, in supercells of 120 to 224 sites, with the screened hybrid HSE06, r²SCAN with 1/ε∞ of exact exchange (DD-r²SCAN), the middle-range hybrid HISS and plain r²SCAN. Each has its own band edges and its own curves, along the line between the two charges' minima. A small v is a vacancy. These missed their lab check: half of 16 in HSE06 were 0.12 to 2.3 eV where the measured activation energy is under 0.09, so a high one doesn't show that the real capture is slow."], "members": [{"member": "(+1/0)", "note": "Its own record has further notes. HSE06's, DD-r²SCAN's and HISS's rest on an extended curve.", "HSE06": 0.03, "DD-r²SCAN": 0.0, "HISS": 0.01}, {"member": "(0/-1)", "note": "Its own record has further notes. HSE06's is 0.1 to 0.3, by where the extension begins."}, {"member": "(-1/-2)", "note": "HSE06's is 0.2 to 0.3, by where the extension begins. r²SCAN's rests on an extended curve."}]}]}